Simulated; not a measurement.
{"formula": "K6HgO2", "space_group": "P-31m", "property": "relaxed structure and formation energy", "method": {"name": "r²SCAN+rVV10", "program": "our DFT code"}, "notes": ["A learned potential took the relaxation's first steps, and DFT finished it. No distortion of lower symmetry was looked for, except any that an order of spins or orbitals brings, so the crystal may be unstable against one.", "The values with spin–orbit coupling rest on a further run, with no atom moved. All the others leave it out. In our tests on six compounds, our DFT code and VASP differed by 0.01 eV per atom on average in the coupling's effect on the formation energy.", "The hull is built from a list of measured and predicted phases of these elements, in the same method. Most of those were relaxed by a learned potential and then loosely by DFT, which in a few left the potential's cell as it was.", "The states at the Fermi level are averaged over about 0.1 eV.", "The formation energy is relative to bcc K, solid Hg and O₂ molecules.", "Our list of phases has no other structure of this formula, so none was compared."], "values": {"formation_energy_eV_per_atom": -0.789, "energy_above_hull_meV_per_atom": 74, "cohesive_energy_eV_per_atom": 2.12, "band_gap_eV": 0.0, "states_at_fermi_level_per_eV_per_atom": 0.36, "unenhanced_sommerfeld_coefficient_mJ_per_K2_per_mol_of_atoms": 0.84, "density_g_per_cm3": 2.43, "volume_Å3_per_atom": 35.5, "magnetic_order": "none", "formation_energy_with_spin_orbit_eV_per_atom": -0.801, "band_gap_with_spin_orbit_eV": 0.0, "states_at_fermi_level_with_spin_orbit_per_eV_per_atom": null, "dimensions_of_bonding": 3, "is_polar": false, "nearest_neighbours_Å": {"K–O": 2.6, "K–Hg": 3.62}, "neighbours": {"K": "2 O at 2.60 Å (102° apart), 1 K at 3.25 Å and 1 Hg at 3.62 Å", "Hg": "6 K at 3.62 Å [octahedron, angles 85 to 95°]", "O": "6 K at 2.60 Å [OK₆ octahedron, angles 78 to 103°]"}, "lowest_mixture_of_other_formulas": [{"formula": "K2O", "space_group": "Fm-3m", "share_of_atoms": 0.667, "formation_energy_eV_per_atom": -1.214, "structure_is_from": "the Materials Project"}, {"formula": "KHg", "space_group": "P-1", "share_of_atoms": 0.222, "formation_energy_eV_per_atom": -0.242, "structure_is_from": "the Materials Project"}, {"formula": "K", "share_of_atoms": 0.111}], "energy_above_that_mixture_meV_per_atom": 74}, "structure": {"cell": {"a": 7.016, "c": 7.495}, "sites": [["K", "6k", 0.4015, 0, 0.3037], ["Hg", "1a", 0, 0, 0], ["O", "2d", "1/3", "2/3", 0.5]], "relaxed_in": "r²SCAN+rVV10", "before_relaxation": {"source": "a calculated one from the Alexandria database", "space_group": "P-31m", "cell": {"a": 7.194, "c": 7.682}, "sites": [["K", "6k", 0.4002, 0, 0.3073], ["Hg", "1a", 0, 0, 0], ["O", "2d", "1/3", "2/3", 0.5]]}}, "notes_on_the_results": {"notes": ["The relaxed crystal is itself among the listed phases, one from Alexandria.", "No moments survive from a start with parallel spins.", "No value is given for the states at the Fermi level with spin–orbit coupling, since the states vary too steeply with energy there for an average to describe them."], "on_the_method": {"known_error": "On compounds with a large volume per atom in our tests, it missed measured formation enthalpies by 0.06 eV per atom and volumes by 1.7% on average. Its competing phases and elements may have used any of our builds. Put on one zero, their energies agreed within 0.13 meV per atom in nine of ten, but about one magnetic run in fifty ended in another state."}}, "run_times": {"relaxation_and_ground_state": ["The learned potential PET-MAD, first guess at the structure, which DFT may not use (9 atoms): 17 s on 4 vCPUs (AMD EPYC).", "Our DFT code, r²SCAN+rVV10 single point, 3 runs (9 atoms): from 8 s (5×5×5 k-mesh, light settings) to 23 s (48 k-points, spin-polarised) on 4 vCPUs (Intel Xeon), summing to 53 s.", "Our DFT code, r²SCAN+rVV10 relaxation, 2 runs (9 atoms): 12 s (150 k-points, 7 steps) and 13 s (7×7×7 k-mesh, 2 steps) on 16 vCPUs (Intel Xeon).", "Our DFT code, r²SCAN+rVV10 single point with band energies (9 atoms, 150 k-points, bands at 113 k-points): 16 s on 16 vCPUs (Intel Xeon).", "Our DFT code, r²SCAN+rVV10 single point with density of states (9 atoms, 4×4×4 k-mesh, 8×8×8 k-mesh for the density of states): 11 s on 16 vCPUs (Intel Xeon).", "Our DFT code, r²SCAN+rVV10+SOC single point with density of states (9 atoms, 4×4×4 k-mesh, 8×8×8 k-mesh for the density of states): 18 s on 16 vCPUs (Intel Xeon).", "Together these used 23 vCPU-minutes."]}}